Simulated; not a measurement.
{"formula": "YNiAl", "space_group": "P-62m", "property": "an error bar on a formation energy", "method": {"name": "BEEF-vdW's ensemble, starting from the crystal as relaxed in r²SCAN", "program": "VASP 6.6.1", "settings": {"compare": "elements"}, "run_in": "BEEF-vdW", "as_run": ["Energies in BEEF-vdW, by VASP. Each spread is one standard deviation over its ensemble of functionals, with the structures and densities held.", "The crystal was relaxed again in BEEF-vdW, without spin, as its ground state had no moments, and its volume grew by 2.1%."], "by_quantity": ["formation energy: BEEF-vdW, with its ensemble's spread"], "in_general": "The crystal, its elements and competing phases are relaxed in BEEF-vdW, which has an ensemble of variants (Wellendorff et al., 2012). All variants are GGAs with the same dispersion, so their spread misses shared errors. Of our 124 nonmagnetic compounds, 65% had a measured enthalpy within one spread. BEEF-vdW's formation enthalpies averaged 0.18 eV per atom too shallow for insulators, 0.12 for carbides, nitrides and borides, and about right for intermetallics. VASP gives the energies, their parts, forces and stresses, and ASE makes the ensemble's members from the parts. Our own scripts step the structures to their minima, take differences between phases, and work out the members' spread and shares."}, "notes": ["Energies in BEEF-vdW, by VASP. Each spread is one standard deviation over its ensemble of functionals, with the structures and densities held.", "It wasn't set against any competing phase."], "structure": {"cell": {"a": 7.017, "c": 3.811}, "sites": [["Y", "3f", 0.418, 0, 0], ["Ni", "1a", 0, 0, 0], ["Ni", "2d", "1/3", "2/3", 0.5], ["Al", "3g", 0.766, 0, 0.5]], "relaxed_in": "r²SCAN", "starting_structure": "a calculated one from the Materials Project"}, "values": {"formation_energy_in_BEEF-vdW_in_eV_per_atom": -0.618, "spread_of_the_formation_energy_over_BEEF-vdW's_ensemble_in_eV_per_atom": 0.09}, "notes_on_the_results": {"notes": ["The crystal was relaxed again in BEEF-vdW, without spin, as its ground state had no moments, and its volume grew by 2.1%.", "Formation energy: −0.618 eV per atom, with a spread of 0.090, from hcp Y (space group P6_3/mmc), ferromagnetic fcc Ni (space group Fm-3m) and fcc Al (space group Fm-3m)."], "on_the_method": {"uncertainty_of_the_calculation": {"formation energy": "0.09 eV per atom"}}}, "run_times": {"this_calculation": ["VASP, BEEF-vdW single point, 2 runs (9 atoms): 29 s (45 k-points, light settings) and 2.3 min (360 k-points) on 16 vCPUs (Intel Xeon).", "The learned potential PET-OMat, finite-difference Hessian to precondition DFT's relaxation, 2 runs (9 atoms): 12 to 13 s each on 4 vCPUs (AMD EPYC).", "VASP, BEEF-vdW relaxation, 2 runs (9 atoms): 4.1 min (200 k-points, 4 steps) and 8.6 min (360 k-points, 5 steps) on 16 vCPUs.", "VASP, BEEF-vdW single point with its error ensemble, 4 runs: from 16 s (1 atom, 19×19×19 k-mesh) to 68 s (9 atoms, 360 k-points) on 16 vCPUs, summing to 2.6 min.", "Together these used 4.9 vCPU-hours."]}}